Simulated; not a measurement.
{"formula": "K3Pt2O4", "space_group": "Cmcm", "property": "magnetic ground state among collinear orders", "method": {"name": "r²SCAN", "program": "dft", "known_error": "On insulators without a U in our tests, it told rightly whether a magnet has a net moment or is an antiferromagnet in 124 of 135, missed measured ordered moments by 0.4 μB on average, and gave an order to 9 of 22 that really have none. Its competing phases and elements may have used one too. Put on one zero, their energies agreed within 0.13 meV per atom in nine of ten, but about one magnetic run in fifty ended in another state."}, "notes": ["The moments are spins alone, and a site's is that within a sphere whose radius is about 0.4 of its atom's shortest bond.", "A label such as Pt1 counts that element's sites, in the structure's order.", "The values with spin–orbit coupling rest on a further run, with no atom moved and the spins started along c. All the others leave it out.", "The ground state's two gaps alone don't show whether spin–orbit coupling has inverted the bands."], "caution": "Some of these results are doubtful; see the notes after them.", "structure": {"cell": {"a": 6.06, "b": 9.278, "c": 11.522}, "sites": [["K", "4c", 0, 0.2825, 0.25], ["K", "8f", 0, 0.354, 0.5666], ["Pt", "4a", 0, 0, 0], ["Pt", "4c", 0, 0.9163, 0.25], ["O", "16h", 0.2094, 0.0878, 0.6139]], "relaxed_in": "r²SCAN", "starting_structure": "a measured one from the Crystallography Open Database"}, "values": {"magnetic_order": "ferromagnetic", "kind_of_order_is_decided_in_this_method": false, "net_moment_μB_per_formula_unit": 1.0, "magnetisation_T": 0.072, "site_moments_μB": {"Pt1": 0.24, "Pt2": 0.18, "O": 0.11}, "with_spin_orbit": {"sizes_of_spin_moments_μB": {"Pt": 0.18}, "net_spin_moment_μB_per_formula_unit": 0.88}, "without_it_on_the_same_k_points": {"sizes_of_spin_moments_μB": {"Pt": 0.21}, "net_spin_moment_μB_per_formula_unit": 1.0}, "list_of_orders": [{"order": "spins opposed in half of the Pt1–Pt1 pairs at 5.54 Å and none at 5.76 Å", "energy_meV_per_magnetic_atom": -0.1}, {"order": "parallel spins", "energy_meV_per_magnetic_atom": 0}, {"order": "spins opposed in all of the Pt1–Pt1 pairs at 5.54 Å and none at 5.76 Å", "energy_meV_per_magnetic_atom": 0.3}, {"order": "spins opposed in half of the Pt1–Pt1 pairs at 5.54 Å and all at 5.76 Å (0.2 μB on only half of the Pt)", "energy_meV_per_magnetic_atom": 0.6}]}, "ground_state": {"method": "r²SCAN", "program": "dft", "energy_above_hull_meV_per_atom": 0}, "notes_on_the_results": {"notes": ["By their coarse meshes of k-points, the list's energies can be several meV off.", "The magnetic order is undecided, since the lowest states are too close to rank with confidence. One of them has opposed spins and no net moment, and the values are for another.", "No state is clearly lower than this one, of those found from 12 collinear starts. The list's distances and energies, per Pt, are from rougher runs with fewer k-points, on the structure relaxed from parallel spins. With the full k-points, and relaxed only where that promised a gain, the best other state lies 0.1 meV per Pt lower. That is so slight that parallel spins are shown by convention. The list leaves out further states, from +0.8 up.", "In r²SCAN, a gap as narrow as this crystal's is often half the real one, or less."]}}